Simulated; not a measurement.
{"property": "binding of a point defect to a dislocation", "host": "SiC", "host_structure": "zinc-blende", "dislocation": "perfect screw dislocation", "burgers_vector": "1/2⟨110⟩, 3.08 Å long", "line": "⟨110⟩", "form": "glide set, reconstructed with a double period, which in r²SCAN lies 0.05 eV/Å above the lowest form found", "defect": "P in place of C", "series": ["Substitutes for C, and its vacancy, at the perfect screw dislocation (glide set) in 3C-SiC, by defect", "P in place of C at the dislocations of 3C-SiC, by dislocation"], "definition": "The defect's energy in the perfect crystal less that at its best place found at the core, each over the same cell without it, so that a positive value means attraction. The defect is defined by the atoms added and removed, and may take any shape. The main value has the Fermi level at the middle of each method's own gap, and on each side the charge that HSE06 makes stable there, among those found. The cores' own bands keep their filling.", "cell": "A periodic cell of 576 atoms, 12.3 Å long along the line, has two straight dislocations of opposite sign. Each lies 15 Å from the nearest other, and the cell was strained to cancel its mean stress, except along the line. They were begun undissociated, and the cell is too small for widely split partials. One dislocation takes the defect.", "method": "Plane-wave PAW DFT in our DFT code, at 0 K, with no vibrations or spin–orbit coupling. Every run has a cutoff of 330 eV (the middle of its fade, and below the program's default for many elements) and Gaussian smearing of 0.01 eV. r²SCAN relaxed the structures, at its own lattice. The values in HSE06 and a dielectric-dependent r²SCAN hybrid (15.3% exact exchange, which is 1/ε∞ in r²SCAN) are single points on those. Each supercell's energy follows our DFT code's search for lower electronic states, magnetic ones included. The reference is a perfect supercell of 576 atoms with the same length along the line. Forces are under 0.02 eV/Å, at the k-point (¼, ¼, ¼). Charged cells have Kumagai and Oba's correction, with r²SCAN's static permittivity (a mean of 9.8), and the two cells are aligned by the potential at the atoms farthest from the cores. A charge counts only where our own test finds its carriers bound to the defect, and not spread through the cell or along a core. A carrier that only a hybrid's own relaxation would trap is missed.", "search": "At the core the learned potential PET-MAD made 61 relaxations, from unlike sites and from random leaps. At each charge of the main search another learned potential relaxed 40 starts. DFT relaxed 10 structures: the lowest of those and some sites picked for their strain or bonding, and at other charges its own lowest and some with a bond opened. The perfect crystal was searched likewise, with 3 in DFT.", "known_errors": "This kind of calculation missed its small check against measurements. In Si, r²SCAN binds neutral O 44% and neutral B 90% more strongly than measured, and neutral Au 53% more weakly, though measurements average over sites. A weaker check of sites, mostly against images of nitride alloys, passed with 9 of 10: in eight cases in GaN, AlN and diamond (four from one experiment) r²SCAN puts the solute on the observed side of the core, as its size alone would, and in GaN it picks the dislocation that gathers more Al, but not the one that gathers more Mg. Binding energies in other hosts, and the charge levels, are unchecked. In 15 repeats, a cell with 1.8 times the atoms changed r²SCAN's binding by 0.025 eV (3%) on average, and by up to 0.08 eV (20%) for a charged dopant in GaAs. In 5, a longer line changed it by 0.016 eV (1%) on average. In 29 random cases, two searches from different seeds, one twice as wide and neither with exchanges of atoms, gave main values within 0.05 eV in 25. For a vacancy and an interstitial in SiC they differed by 0.6 and 0.7 eV (19 and 66%). In 6 cases the energy at some charge differed by over 0.1 eV, so the other charges and the levels are less sure. On 67 bindings in 14 semiconductors, r²SCAN in VASP differed by 0.024 eV (2%) on average, and at most by 0.18 eV (43%), for Cu in InP. That leaves out five in which VASP ended in another spin state, and those in which it gave no value. In 58 tests of r²SCAN, PBEsol and RPBE on small cells, these settings gave forces within 0.5% of those at 600 eV with the default cores.", "charge": {"at_the_core": 1, "in_the_perfect_crystal": 1}, "binding_energy_eV": {"r²SCAN": 1.43, "HSE06": 1.4, "dielectric-dependent r²SCAN hybrid": 1.46}, "agreement": "All find attraction. They span 0.06 eV, or 4% of their mean size.", "by_charge": {"+1": {"r²SCAN at the core": "1 C + 3 Si at 1.84–2.25 Å, 0.0 μB", "r²SCAN in the perfect crystal": "4 Si at 2.15 Å, 0.0 μB", "binding_eV": {"r²SCAN": 1.43, "HSE06": 1.4}}, "0": {"r²SCAN at the core": "leaves electrons in a band", "r²SCAN in the perfect crystal": "leaves electrons in a band"}, "−1": {"r²SCAN at the core": "leaves electrons in a band", "r²SCAN in the perfect crystal": "leaves electrons in a band"}}, "charge_levels": {"about": "Transitions between the charges that count, in eV above the perfect crystal's valence edge, so with no shallow, hydrogen-like ones. HSE06 has only the charges that r²SCAN makes stable in or near its gap, at the core or in the crystal. The core's are given only within the window in which the clean core stays neutral, as judged by the clean array's bands and by opening a bond to trap two carriers.", "r²SCAN": {"crystal's_gap": 1.72, "in_the_perfect_crystal": "none found", "window": [0.28, 1.72], "at_the_core": "none found", "binding_eV_with_the_Fermi_level_at_the_window's_ends": [1.43, 1.43]}, "HSE06": {"crystal's_gap": 2.23, "in_the_perfect_crystal": "none found", "window": [0.49, 2.23], "at_the_core": "none found", "binding_eV_with_the_Fermi_level_at_the_window's_ends": [1.4, 1.4]}}, "by_place": {"about": "r²SCAN's binding at each unlike place that it relaxed, with the charge +1 there and in the perfect crystal.", "columns": ["x from the core's middle (Å)", "y", "the clean site's volume (% over the crystal's)", "nearest atoms", "binding (eV)"], "rows": [[0.4, -0.3, -5.6, "1 C + 3 Si at 1.84–2.25 Å", 1.43], [0.4, -0.3, -5.7, "1 C + 3 Si at 1.84–2.25 Å", 1.42], [-1.4, -2.6, 4.6, "4 Si at 2.09–2.27 Å", 0.85], [1.2, -2.6, 3.6, "4 Si at 2.15–2.21 Å", 0.78], [-7.7, -7.7, 0.3, "4 Si at 2.15 Å", 0.09, "between the dislocations"]]}, "structures_in_r²SCAN": {"about": "Of the main states. Atoms are given in Å from the guest, with z along the line, and at the core y normal to {111}. The crystal's nearest neighbours are 1.89 Å apart. A Löwdin charge depends on its basis, and suits only a comparison of the two places.", "clean_core": {"period_ang": 6.16, "in_6.16_ang_of_line": {"rings_of_3_4_5_or_7_atoms": {"5": 4, "7": 8}, "atoms_without_their_four_usual_neighbours": {"C bonded to 1 C and 3 Si": 2, "Si bonded to 3 C and 1 Si": 2}}, "shortest_and_longest_bonds_ang": {"Si–C": [1.82, 2.04], "C–C": [1.68, 1.68], "Si–Si": [2.52, 2.52]}, "least_and_greatest_bond_angle_deg": [89, 128]}, "at_the_core": {"ang_from_the_core's_middle": 0.5, "clean_site's_Voronoi_volume_percent_over_the_crystal's": -5.6, "clean_site's_neighbours": {"C": 1, "Si": 3}, "electron's_potential_energy_at_the_clean_site_over_the_far_atoms'_eV": -0.74, "nearest_atoms": "1 C + 3 Si at 1.84–2.25 Å", "ang_off_its_site": 0.11, "host_atoms_that_moved_over_0.3_bonds": 0, "Lowdin_charge_e": 0.28, "moment_added_to_the_cell_muB": 0.0, "charge_correction_eV": 0.09, "atoms": ["P 0.00 0.00 0.00", "C 0.07 -0.05 -1.84", "Si -1.44 0.97 1.21", "Si -0.07 -2.10 0.47", "Si 1.83 0.78 1.04", "Si 1.77 0.72 -1.99", "C 2.71 0.04 -0.53", "C 0.90 -2.59 -1.01", "C -1.21 2.73 0.58", "C -1.89 -2.43 0.07", "Si -1.26 0.90 -2.67", "Si -0.05 -1.87 -2.53", "C -3.05 0.14 1.08", "Si 0.61 3.25 0.15", "Si 2.65 -1.86 -0.76", "C 0.83 -2.44 2.12", "C 1.58 2.57 -1.54"]}, "in_the_perfect_crystal": {"nearest_atoms": "4 Si at 2.15 Å", "ang_off_its_site": 0.0, "host_atoms_that_moved_over_0.3_bonds": 0, "Lowdin_charge_e": -0.09, "moment_added_to_the_cell_muB": 0.0, "charge_correction_eV": 0.09, "atoms": ["P 0.00 0.00 0.00", "Si -1.02 0.72 -1.75", "Si -1.02 0.72 1.75", "Si 2.02 0.72 0.00", "Si 0.00 -2.15 0.00", "C 0.00 0.00 3.13", "C 0.00 0.00 -3.13", "C 0.91 -2.56 1.57", "C 2.72 0.00 -1.57", "C 2.72 0.00 1.57", "C 0.91 -2.56 -1.57", "C -1.81 -2.56 0.00", "C 1.81 2.56 0.00", "C -0.91 2.56 1.57", "C -2.72 0.00 -1.57", "C -0.91 2.56 -1.57", "C -2.72 0.00 1.57"]}}, "run_times": ["r²SCAN relaxation of the host alone in the dipole's cell, with a search for lower electronic states, in our DFT code (576 atoms): 334 s on 16 vCPUs (AMD EPYC).", "a search of a defect's sites and shapes, with the learned potential PET-MAD, 2 runs (576 atoms): 246 to 256 s each on 16 vCPUs (AMD EPYC).", "r²SCAN relaxation of the defect in the dipole's cell, with a search for lower electronic states, in our DFT code, 10 runs (576 atoms): 18 to 40 s each on one H100.", "relaxations with a learned potential, and not DFT, 6 runs (576 atoms): 6 to 10 s each on one shared H100.", "HSE06 single point of the defect in the dipole's cell, with a search for lower electronic states, in our DFT code (576 atoms): 29 s on one H100.", "HSE06 single point of the host alone in the dipole's cell, with a search for lower electronic states, in our DFT code (576 atoms): 31 s on one H100.", "r²SCAN relaxation of carriers that the clean core traps, in the dipole's cell, with a search for lower electronic states, in our DFT code, 4 runs (576 atoms): 308 to 1,838 s each on 16 vCPUs (AMD EPYC).", "HSE06 single point of carriers that the clean core traps, in the dipole's cell, with a search for lower electronic states, in our DFT code (576 atoms): 28 s on one H200.", "HSE06 single point of carriers that the clean core traps, in the dipole's cell, with a search for lower electronic states, in our DFT code (576 atoms): 31 s on one H100.", "dielectric-dependent r²SCAN hybrid single point of the defect in the dipole's cell, with a search for lower electronic states, in our DFT code (576 atoms): 41 s on one H100.", "dielectric-dependent r²SCAN hybrid single point of the host alone in the dipole's cell, with a search for lower electronic states, in our DFT code (576 atoms): 40 s on one H200.", "r²SCAN relaxation of the host alone in the perfect supercell, with a search for lower electronic states, in our DFT code (576 atoms): 245 s on 16 vCPUs (AMD EPYC).", "r²SCAN relaxation of the defect in the perfect supercell, with a search for lower electronic states, in our DFT code, 3 runs (576 atoms): 18 to 44 s each on one H100.", "HSE06 single point of the defect in the perfect supercell, with a search for lower electronic states, in our DFT code (576 atoms): 37 s on one H100.", "HSE06 single point of the host alone in the perfect supercell, with a search for lower electronic states, in our DFT code (576 atoms): 29 s on one H200.", "dielectric-dependent r²SCAN hybrid single point of the defect in the perfect supercell, with a search for lower electronic states, in our DFT code (576 atoms): 39 s on one H100.", "dielectric-dependent r²SCAN hybrid single point of the host alone in the perfect supercell, with a search for lower electronic states, in our DFT code (576 atoms): 36 s on one H200."]}